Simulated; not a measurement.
{"material": "amorphous SiO₂/largely crystalline HfO₂ with an oxide layer of 75% Ag and 25% Mg", "family": "dipole layers between amorphous silica and largely crystalline hafnia", "design": {"dopant": "Mg", "codopant": "Ag", "share": 75}, "added_cations_1e14_per_cm2": {"Ag": 5.44, "Mg": 1.81}, "method": "Learned potentials made this structure. NEP89 quenched the two films, and PET-MAD relaxed them, and then, with every mass set to 25 u, melted the middle of the stack at 5000 K, held it at 3200 K for 4.5 ps, cooled it to 1400 K in 9 ps and then to 100 K, and relaxed it. r²SCAN at 500 eV (PAW, Γ point, dipole correction) then relaxed it for up to 12 steps, towards 0.12 eV/Å. Atoms tagged 0 stayed where the potentials put them, and those tagged 2 moved as one body. The undoped stacks' and crystalline oxides' values were calculated beforehand in the DFT code, with the same PAW files. A threshold shift is the vacuum step of a blank, which is the same stack with a layer of HfO₂, less this stack's.", "check_against_measurements": "This method missed its check: for six elements, differences between mean shifts were 0.32 V off, where 0.25 was allowed and predicting no change gives 0.44. That supports a large change's direction, and not its size. The other quantities are unchecked. No measured shift was compared for Ag.", "limits": "There is no silicon channel, gate metal or fixed charge, and the layer was put at the interface by hand. The potentials have no explicit long-range electrostatics. PET-MAD's energies favour large dipoles more than r²SCAN's do, so it probably exaggerates differences between layers. The slab's free faces can set its gap. The melt's height is fixed by an assumed volume for each oxide, which the added thickness mostly repeats.", "note": "This is one small glass. Its step scatters from glass to glass by 0.6 to 1.2 V, depending on the layer, so only the mean of many is a prediction. A state's shares are as the DFT code divides it among the atoms, and another division would give other shares.", "zero_of_the_shifts": "The blank only adds HfO₂ to HfO₂, which should shift nothing, yet its vacuum step lies 0.26 ± 0.05 V from that of the stack with no layer, for an unknown cause. So the zero of these shifts is unsure by about that much, and those from the blank were mostly more negative than the measured ones.", "threshold_shift_of_all_cells_V": {"mean": -0.831, "standard_error": 0.078, "cells": 123, "mean_from_the_stack_with_no_layer": -0.569}, "r2SCAN": {"vacuum_step_hafnia_less_silica_eV": -1.204, "slab_gap_eV": 1.908, "highest_filled_state_shares": {"Si": 0.02, "O": 0.32, "Hf": 0.0, "Ag": 0.66, "Mg": 0.0}, "lowest_empty_state_shares": {"Si": 0.02, "O": 0.3, "Hf": 0.02, "Ag": 0.65, "Mg": 0.0}, "threshold_shift_V": -0.713, "largest_force_left_eV_per_angstrom": 0.081, "dopants": {"Ag": {"effective_coordination_number": 2.39, "oxygen_bond_angstrom": 2.205, "share_of_its_oxygens_on_Si": 0.73, "share_of_its_oxygens_on_Hf": 0.45}, "Mg": {"effective_coordination_number": 4.37, "oxygen_bond_angstrom": 2.044, "share_of_its_oxygens_on_Si": 0.25, "share_of_its_oxygens_on_Hf": 0.75}}, "Si_O_Si_bridges": 43, "oxygens_on_one_Si": 10, "O_O_bonds": 0}, "structure_from_the_learned_potentials": {"cell_angstrom": [10.5, 10.5, 28.0], "elements": "Si Si O O Si O Si O O O O O Si O O O Si O O O O Si O O Si O O O O O Si O O O O O O Si O O Si O O O Si O O O O O O Si O Si O O O Si O Si Si O Si Si Si Si Si O Si O Si O O O O Hf O Hf O O Hf O O Hf Hf Hf O Hf Hf O Hf O O O O O O O O Hf Hf O O O Hf Hf O Hf O O O O O Hf O O Hf Hf O O O Hf O O O O O Hf O O O Hf Hf O O O O Hf Hf Hf O O O O Ag Ag O Ag O O O Ag O Mg Ag Mg Ag", "tags": "1110110010101001010011110011100110001110111001110010000001111010000001102221222211111211211112222121222122122211211222111121112111222122112121211111111111111", "positions_angstrom": [[0.284, 8.602, 13.503], [7.966, 3.466, 12.53], [9.649, 7.784, 9.81], [8.092, 8.083, 7.668], [0.264, 2.985, 8.98], [0.467, 8.322, 11.917], [3.524, 4.917, 7.694], [3.116, 3.634, 6.749], [3.743, 10.08, 10.792], [4.098, 6.416, 5.202], [4.184, 3.496, 14.101], [0.769, 2.7, 5.773], [3.772, 10.481, 12.359], [2.774, 8.664, 6.172], [2.64, 6.227, 7.335], [7.687, 1.457, 9.588], [5.498, 5.743, 5.834], [0.537, 4.304, 9.86], [1.29, 6.825, 5.246], [4.812, 10.078, 5.766], [3.091, 7.818, 9.621], [4.843, 2.844, 12.803], [1.725, 8.541, 14.301], [4.126, 3.407, 11.424], [6.309, 0.128, 5.96], [5.06, 5.32, 7.341], [0.662, 9.109, 16.577], [4.73, 1.236, 12.675], [3.566, 4.412, 9.217], [6.863, 2.955, 7.403], [2.055, 2.389, 6.729], [5.191, 2.17, 9.205], [3.419, 9.17, 16.323], [10.346, 6.828, 7.587], [1.585, 2.335, 8.287], [8.13, 5.674, 8.681], [2.217, 0.433, 12.612], [8.904, 1.23, 10.626], [1.241, 9.62, 9.724], [6.619, 6.899, 5.778], [1.089, 0.758, 13.693], [10.257, 1.865, 10.033], [6.982, 6.813, 10.704], [3.594, 10.123, 8.201], [2.75, 7.057, 5.941], [8.286, 4.547, 11.302], [6.101, 4.459, 9.915], [9.305, 10.159, 10.827], [6.418, 1.572, 5.201], [9.166, 7.465, 5.346], [8.597, 2.022, 12.015], [3.431, 10.082, 6.595], [10.021, 4.987, 5.836], [7.791, 7.989, 6.061], [2.642, 0.963, 6.231], [6.151, 4.342, 5.227], [6.517, 0.387, 7.545], [1.941, 9.417, 15.674], [10.368, 10.187, 13.61], [2.895, 9.411, 9.554], [4.767, 3.564, 9.944], [9.66, 3.036, 7.756], [7.409, 5.36, 10.171], [9.029, 7.041, 8.507], [10.364, 6.546, 5.976], [6.956, 3.012, 5.77], [6.589, 1.735, 8.431], [8.534, 3.008, 5.374], [9.867, 3.431, 6.181], [8.455, 3.963, 13.975], [10.443, 9.019, 10.524], [7.341, 9.453, 5.508], [5.966, 7.43, 22.793], [8.358, 9.179, 20.786], [3.158, 0.429, 22.74], [5.621, 6.289, 17.39], [5.637, 2.18, 20.982], [9.775, 0.426, 21.271], [5.965, 0.43, 22.793], [3.108, 9.18, 20.784], [5.395, 9.218, 15.048], [4.415, 7.235, 19.094], [4.301, 9.341, 13.38], [2.974, 2.09, 18.685], [9.281, 5.791, 18.408], [7.109, 9.179, 22.37], [9.663, 7.702, 19.153], [8.735, 2.047, 18.486], [4.524, 7.43, 21.266], [3.653, 3.98, 19.146], [0.515, 9.252, 18.526], [1.304, 2.504, 17.819], [7.342, 0.45, 18.785], [5.637, 5.679, 20.981], [3.108, 2.181, 20.784], [0.716, 0.426, 22.796], [3.108, 5.683, 20.784], [1.599, 4.295, 15.491], [8.406, 3.93, 22.745], [8.204, 7.695, 15.557], [1.861, 5.677, 22.371], [5.965, 3.931, 22.795], [0.386, 9.178, 20.983], [4.46, 0.539, 19.137], [7.11, 5.679, 22.371], [1.861, 2.177, 22.371], [6.116, 7.396, 15.823], [7.11, 2.178, 22.372], [0.716, 3.928, 22.799], [3.156, 3.929, 22.739], [5.684, 9.223, 17.79], [2.015, 7.866, 18.687], [8.358, 2.18, 20.787], [3.677, 9.126, 18.533], [7.225, 6.865, 18.519], [3.158, 7.43, 22.742], [9.773, 7.427, 21.272], [4.524, 3.93, 21.267], [2.105, 10.496, 18.548], [9.416, 2.658, 16.567], [9.274, 3.9, 19.139], [2.608, 5.82, 18.669], [0.386, 5.677, 20.984], [4.159, 2.218, 17.086], [3.683, 5.716, 17.003], [8.501, 8.929, 17.016], [0.385, 2.178, 20.986], [5.806, 1.025, 17.515], [0.722, 5.553, 18.161], [8.725, 5.846, 16.449], [0.717, 7.427, 22.796], [1.862, 9.176, 22.37], [9.773, 3.927, 21.272], [0.625, 2.277, 13.779], [8.407, 7.43, 22.746], [8.407, 0.428, 22.744], [6.062, 4.678, 16.427], [7.539, 8.915, 18.739], [4.525, 0.431, 21.268], [0.78, 2.63, 15.953], [5.636, 9.18, 20.98], [9.866, 0.367, 19.113], [8.358, 5.681, 20.786], [7.232, 8.933, 14.244], [10.317, 5.229, 14.499], [0.554, 3.517, 11.927], [9.742, 7.591, 14.199], [7.16, 7.926, 12.433], [7.088, 2.552, 17.483], [6.384, 3.242, 12.629], [1.741, 0.555, 15.238], [1.674, 6.163, 9.957], [5.865, 0.472, 15.637], [7.795, 3.834, 15.935], [5.032, 7.324, 10.159], [4.247, 3.939, 16.03], [2.435, 4.836, 13.474]]}, "structure_after_r2SCAN": {"cell_angstrom": [10.5, 10.5, 28.0], "elements": "Si Si O O Si O Si O O O O O Si O O O Si O O O O Si O O Si O O O O O Si O O O O O O Si O O Si O O O Si O O O O O O Si O Si O O O Si O Si Si O Si Si Si Si Si O Si O Si O O O O Hf O Hf O O Hf O O Hf Hf Hf O Hf Hf O Hf O O O O O O O O Hf Hf O O O Hf Hf O Hf O O O O O Hf O O Hf Hf O O O Hf O O O O O Hf O O O Hf Hf O O O O Hf Hf Hf O O O O Ag Ag O Ag O O O Ag O Mg Ag Mg Ag", "tags": "1110110010101001010011110011100110001110111001110010000001111010000001102221222211111211211112222121222122122211211222111121112111222122112121211111111111111", "positions_angstrom": [[0.318, 8.695, 13.36], [7.965, 3.478, 12.483], [9.641, 7.802, 9.794], [8.092, 8.083, 7.668], [0.27, 3.013, 8.964], [0.549, 8.379, 11.796], [3.524, 4.917, 7.694], [3.116, 3.634, 6.749], [3.76, 10.114, 10.739], [4.098, 6.416, 5.202], [4.12, 3.573, 14.009], [0.769, 2.7, 5.773], [3.782, 10.558, 12.29], [2.774, 8.664, 6.172], [2.64, 6.227, 7.335], [7.698, 1.482, 9.573], [5.498, 5.743, 5.834], [0.535, 4.39, 9.742], [1.29, 6.825, 5.246], [4.812, 10.078, 5.766], [3.083, 7.834, 9.651], [4.838, 2.899, 12.762], [1.75, 8.625, 14.151], [4.126, 3.436, 11.382], [6.309, 0.128, 5.96], [5.06, 5.32, 7.341], [0.664, 9.197, 16.391], [4.766, 1.291, 12.613], [3.552, 4.416, 9.209], [6.863, 2.955, 7.403], [2.055, 2.389, 6.729], [5.178, 2.156, 9.184], [3.422, 9.3, 16.152], [10.346, 6.828, 7.587], [1.585, 2.335, 8.287], [8.13, 5.674, 8.681], [2.236, 0.552, 12.483], [8.909, 1.263, 10.616], [1.242, 9.652, 9.614], [6.619, 6.899, 5.778], [1.09, 0.862, 13.546], [10.258, 1.949, 10.069], [6.957, 6.776, 10.708], [3.594, 10.123, 8.201], [2.75, 7.057, 5.941], [8.3, 4.501, 11.214], [6.096, 4.442, 9.864], [9.324, 10.191, 10.751], [6.418, 1.572, 5.201], [9.166, 7.465, 5.346], [8.544, 2.001, 12.014], [3.431, 10.082, 6.595], [10.021, 4.987, 5.836], [7.791, 7.989, 6.061], [2.642, 0.963, 6.231], [6.151, 4.342, 5.227], [6.517, 0.387, 7.545], [1.948, 9.529, 15.504], [10.387, 10.273, 13.451], [2.895, 9.427, 9.537], [4.76, 3.559, 9.906], [9.66, 3.036, 7.756], [7.395, 5.342, 10.138], [9.029, 7.041, 8.507], [10.364, 6.546, 5.976], [6.956, 3.012, 5.77], [6.589, 1.735, 8.431], [8.534, 3.008, 5.374], [9.867, 3.431, 6.181], [8.517, 4.053, 13.868], [10.457, 9.059, 10.433], [7.341, 9.453, 5.508], [5.954, 7.585, 22.562], [8.346, 9.334, 20.555], [3.146, 0.584, 22.51], [5.609, 6.463, 17.185], [5.625, 2.334, 20.751], [9.763, 0.58, 21.04], [5.954, 0.585, 22.562], [3.097, 9.335, 20.553], [5.443, 9.372, 14.939], [4.422, 7.393, 18.872], [4.282, 9.413, 13.315], [2.972, 2.233, 18.456], [9.273, 5.936, 18.197], [7.098, 9.334, 22.14], [9.645, 7.861, 18.928], [8.722, 2.2, 18.29], [4.512, 7.584, 21.036], [3.643, 4.14, 18.9], [0.524, 9.397, 18.332], [1.321, 2.645, 17.572], [7.33, 0.594, 18.564], [5.625, 5.834, 20.75], [3.096, 2.335, 20.553], [0.704, 0.581, 22.566], [3.096, 5.837, 20.553], [1.583, 4.462, 15.283], [8.394, 4.085, 22.514], [8.215, 7.83, 15.362], [1.85, 5.831, 22.14], [5.954, 4.085, 22.564], [0.375, 9.333, 20.752], [4.469, 0.682, 18.913], [7.099, 5.833, 22.141], [1.849, 2.332, 22.14], [6.145, 7.506, 15.59], [7.099, 2.333, 22.141], [0.704, 4.082, 22.568], [3.145, 4.084, 22.508], [5.681, 9.363, 17.5], [2.019, 8.02, 18.502], [8.346, 2.335, 20.556], [3.684, 9.283, 18.315], [7.221, 7.036, 18.303], [3.146, 7.584, 22.512], [9.762, 7.582, 21.041], [4.513, 4.085, 21.036], [2.106, 10.646, 18.316], [9.399, 2.804, 16.39], [9.294, 4.052, 18.924], [2.592, 5.982, 18.437], [0.374, 5.832, 20.754], [4.168, 2.367, 16.884], [3.658, 5.915, 16.774], [8.51, 9.092, 16.788], [0.374, 2.332, 20.755], [5.815, 1.21, 17.298], [0.706, 5.739, 17.923], [8.707, 5.973, 16.253], [0.706, 7.582, 22.565], [1.851, 9.331, 22.139], [9.762, 4.082, 21.041], [0.61, 2.373, 13.614], [8.395, 7.584, 22.515], [8.395, 0.583, 22.513], [6.04, 4.836, 16.27], [7.559, 9.076, 18.511], [4.514, 0.586, 21.037], [0.74, 2.808, 15.732], [5.624, 9.335, 20.75], [9.851, 0.505, 18.886], [8.346, 5.836, 20.555], [7.262, 9.106, 14.076], [10.378, 5.433, 14.274], [0.54, 3.731, 11.854], [9.749, 7.688, 14.016], [7.156, 8.008, 12.332], [7.072, 2.744, 17.325], [6.376, 3.331, 12.638], [1.74, 0.658, 15.082], [1.693, 6.192, 10.014], [5.915, 0.656, 15.433], [7.793, 4.005, 15.771], [5.01, 7.319, 10.193], [4.217, 4.112, 15.89], [2.498, 5.037, 13.275]]}, "run_times": ["melt and quench of 2 cells with the learned potential PET-MAD, 64 runs (157 atoms): 2,581 to 6,597 s each on 4 vCPUs (AMD EPYC, Intel Xeon).", "r²SCAN relaxation, 125 runs (157 atoms): 120 to 1,118 s each on 16 vCPUs (AMD EPYC, Intel Xeon).", "HSE06 single point, 4 runs (157 atoms): 373 to 488 s each on 16 vCPUs (AMD EPYC)."]}